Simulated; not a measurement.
{"formula": "Ba2CeFe2O6", "space_group": "R-3m", "property": "relaxed structure and formation energy", "method": {"name": "r²SCAN+U (U = 1 eV on Ce and 2.5 eV on Fe)", "program": "dft", "known_error": "On oxides and halides of Ce and uranium in our tests, it missed measured formation enthalpies by 0.04 eV per atom on average."}, "notes": ["A learned potential took the relaxation's first steps, and DFT finished it. No distortion of lower symmetry was looked for, except any that an order of spins or orbitals brings, so the crystal may be unstable against one.", "The hull is built from a list of measured and predicted phases of these elements, in the same method. Most of those were relaxed by a learned potential and then loosely by DFT, which in a few left the potential's cell as it was.", "The energies of the metals with a U, and of O₂, F₂ and Cl₂, each have a shift that is fitted to measured formation enthalpies.", "The formation energy is relative to bcc Ba, Ce's fitted energy, Fe's fitted energy and O₂'s fitted energy.", "Our list of phases has no other structure of this formula, so none was compared.", "Its gap is called direct or indirect in the zone of the magnetic cell, which is twice as large as the crystal's primitive cell and folds its bands.", "In our tests on oxides, the gap in r²SCAN with a U missed measured ones by 0.5 eV on average, and was about as often too wide as too narrow.", "r²SCAN+U can choose the wrong magnetic order, or give one to a crystal that really has none."], "caution": "Some of these results are doubtful; see the notes after them.", "structure": {"cell": {"a": 6.123, "c": 17.393}, "sites": [["Ba", "6c", 0, 0, 0.211], ["Ce", "3a", 0, 0, 0], ["Fe", "6c", 0, 0, 0.4182], ["O", "18h", 0.1575, 0.8425, 0.0868]], "relaxed_in": "r²SCAN+U (U = 1 eV on Ce and 2.5 eV on Fe)", "before_relaxation": {"source": "a calculated one from the Alexandria database", "space_group": "R-3m", "cell": {"a": 6.205, "c": 17.515}, "sites": [["Ba", "6c", 0, 0, 0.2106], ["Ce", "3a", 0, 0, 0], ["Fe", "6c", 0, 0, 0.4186], ["O", "18h", 0.1571, 0.8429, 0.086]]}}, "values": {"formation_energy_eV_per_atom": -2.61, "energy_above_hull_meV_per_atom": 80, "band_gap_eV": 1.56, "gap_is_direct": true, "least_direct_gap_eV": 1.56, "density_g_per_cm3": 5.49, "volume_Å3_per_atom": 17.11, "magnetic_order": "antiferromagnetic", "kind_of_order_is_decided_in_this_method": true, "net_moment_μB_per_formula_unit": 0.0, "dimensions_of_bonding": 3, "is_polar": false, "nearest_neighbours_Å": {"Fe–O": 1.86, "Ce–O": 2.25, "Ba–O": 2.73}, "neighbours": {"Ba": "9 O (3 at 2.73 and 6 at 3.12 Å)", "Ce": "6 O at 2.25 Å [CeO₆ octahedron, angles 80 to 100°]", "Fe": "3 O at 1.86 Å and 1 Fe at 2.85 Å [FeO₃ trigonal plane]", "O": "1 Fe at 1.86 Å, 1 Ce at 2.25 Å and 3 Ba (1 at 2.73 and 2 at 3.12 Å)"}, "shortest_distances_of_other_pairs_Å": {"Ba–Fe": 3.59, "Ba–Ce": 3.67, "Ce–Fe": 3.83, "Ba–Ba": 3.86}, "lowest_mixture_of_other_formulas": [{"formula": "BaCeO3", "space_group": "Pnma", "share_of_atoms": 0.455, "formation_energy_eV_per_atom": -3.486, "structure_is_from": "the Materials Project"}, {"formula": "Ba2Fe2O5", "space_group": "P2_1/c", "share_of_atoms": 0.273, "formation_energy_eV_per_atom": -2.365, "structure_is_from": "the Materials Project"}, {"formula": "BaFe2O4", "space_group": "Cmc2_1", "share_of_atoms": 0.212, "formation_energy_eV_per_atom": -2.172, "structure_is_from": "the Materials Project"}, {"formula": "Fe", "share_of_atoms": 0.061}], "energy_above_that_mixture_meV_per_atom": 80}, "notes_on_the_results": {"notes": ["Through its 9 O, Ba shares faces with 3 Ba and 1 Ce, edges with 3 Ce and 3 Fe, and corners with 6 Ba and 3 Fe. Through its 6 O, Ce shares faces with 2 Ba, edges with 6 Ba, and corners with 6 Fe. Through its 3 O, Fe shares edges with 3 Ba, and corners with 3 Ba and 3 Ce.", "The lowest calculated mixture of competing phases rests on the fitted energy of Fe, with which that metal's compounds are usually off by 0.1 eV for each of its atoms, and seldom by over 0.3. Alloys and other metal-rich compounds of Fe are left out in r²SCAN+U, and one of them might lower the mixture.", "Occupations of the f and d shells' natural orbitals, out of 1 for each spin, with U = 1 eV on Ce and 2.5 eV on Fe: Ce, majority 0.15, 0.12, 0.09, 0.04 × 2, 0.03, 0.00 and minority 0.13, 0.10, 0.08, 0.04 × 2, 0.03, 0.00; Fe, majority 1.00 × 2, 0.98 × 2, 0.95 and minority 0.86, 0.17 × 2, 0.06 × 2.", "The electrons with a U may settle in several states, and this is the lowest that a search found in this cell."]}, "run_times": {"relaxation_and_ground_state": ["The learned potential PET-OMat, first guess at the structure, which DFT may not use (11 atoms): 9 s on 4 vCPUs (AMD EPYC).", "r²SCAN+U single point, 12 runs: from 12 s (11 atoms, 100 k-points, light settings) to 36 s (22 atoms, 15 k-points, spin-polarised, light settings) on 4 vCPUs, summing to 4.8 min.", "r²SCAN+U single point, 5 runs (22 atoms, spin-polarised): from 14 s (64 k-points, light settings) to 56 s (108 k-points) on 16 vCPUs, summing to 2.9 min.", "r²SCAN+U search for the lowest filling of the orbitals, 2 runs (spin-polarised, light settings): 11 s (11 atoms, 16 k-points) and 28 s (22 atoms, 9 k-points) on 4 vCPUs.", "r²SCAN+U relaxation (11 atoms, 100 k-points, spin-polarised, 8 steps): 26 s on 16 vCPUs (AMD EPYC).", "r²SCAN+U single point with band energies, 2 runs (22 atoms, 108 k-points, spin-polarised): 46 s (bands at 5 k-points) and 55 s (bands at 64 k-points) on 16 vCPUs.", "Together these used 1.7 vCPU-hours."]}}